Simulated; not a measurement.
{"formula": "Ta2Co3", "space_group": "Fdd2", "property": "relaxed structure and formation energy", "method": {"name": "r²SCAN", "program": "dft", "known_error": "On alloys and other crystals with few anions or none in our tests, it missed measured formation enthalpies by 0.05 eV per atom and volumes by 1.5% on average. Its competing phases and elements may have used any of our builds. Put on one zero, their energies agreed within 0.13 meV per atom in nine of ten, but about one magnetic run in fifty ended in another state."}, "notes": ["A learned potential took the relaxation's first steps, and DFT finished it. No distortion of lower symmetry was looked for, except any that an order of spins or orbitals brings, so the crystal may be unstable against one.", "The values with spin–orbit coupling rest on a further run, with no atom moved. All the others leave it out.", "The hull is built from a list of measured and predicted phases of these elements, in the same method. Most of those were relaxed by a learned potential and then loosely by DFT, which in a few left the potential's cell as it was.", "In our tests the cohesive energies of 22 transition metals missed by 0.4 eV per atom on average, and a compound carries its elements' errors in proportion.", "The states at the Fermi level are averaged over about 0.1 eV.", "A label such as Co1 counts that element's sites, in the structure's order.", "The formation energy is relative to bcc Ta and ferromagnetic fcc Co (lower in r²SCAN than its usual form).", "Our list of phases has no other structure of this formula, so none was compared.", "r²SCAN puts the magnetic metals Cr, Fe and Co too low in energy beside many of their compounds, so one that has been made can seem unstable, most of all where that element is among its competing phases. In our tests, the formation energies of CoSb, Co₂P, Zr₂Co, HfCo₂, FeGe, FeSi and Cr₃Si lay about 0.1 to 0.2 eV per atom above measured ones, but those of Pt's alloys with Cr or Fe (CrPt₃, FePt, FePt₃ and Fe₃Pt) lay about as far below."], "values": {"formation_energy_eV_per_atom": -0.054, "energy_above_hull_meV_per_atom": 112, "cohesive_energy_eV_per_atom": 6.07, "band_gap_eV": 0.0, "states_at_fermi_level_per_eV_per_atom": 0.91, "unenhanced_sommerfeld_coefficient_mJ_per_K2_per_mol_of_atoms": 2.13, "density_g_per_cm3": 13.62, "volume_Å3_per_atom": 13.14, "magnetic_order": "none", "formation_energy_with_spin_orbit_eV_per_atom": -0.061, "band_gap_with_spin_orbit_eV": 0.0, "states_at_fermi_level_with_spin_orbit_per_eV_per_atom": 0.9, "dimensions_of_bonding": 3, "is_polar": true, "nearest_neighbours_Å": {"Co–Co": 2.34, "Ta–Co": 2.49}, "neighbours": {"Ta": "9 Co at 2.49 to 3.05 Å and 7 Ta at 3.07 to 3.34 Å", "Co1": "4 Co (2 at 2.34 and 2 at 2.41 Å) and 6 Ta (2 at 2.49, 2 at 2.54 and 2 at 2.87 Å)", "Co2": "5 Co at 2.34 to 2.70 Å and 6 Ta at 2.50 to 3.05 Å"}, "lowest_mixture_of_other_formulas": [{"formula": "TaCo", "space_group": "Pm-3m", "share_of_atoms": 0.8, "formation_energy_eV_per_atom": -0.207, "structure_is_from": "the Materials Project"}, {"formula": "Co", "share_of_atoms": 0.2}], "energy_above_that_mixture_meV_per_atom": 112}, "structure": {"cell": {"a": 8.319, "b": 11.796, "c": 5.355}, "sites": [["Ta", "16b", 0.0768, 0.202, 0], ["Co", "8a", 0, 0, 0.1151], ["Co", "16b", 0.0545, 0.1076, 0.4719]], "relaxed_in": "r²SCAN", "before_relaxation": {"source": "a calculated one from the Alexandria database", "space_group": "Fdd2", "cell": {"a": 8.396, "b": 11.901, "c": 5.395}, "sites": [["Ta", "16b", 0.0767, 0.2017, 0], ["Co", "8a", 0, 0, 0.1143], ["Co", "16b", 0.055, 0.1078, 0.4738]]}}, "notes_on_the_results": {"notes": ["No lower state came from starting with parallel or opposed spins."]}, "run_times": {"relaxation_and_ground_state": ["The learned potential PET-OMat, first guess at the structure, which DFT may not use (10 atoms): 8 s on 4 vCPUs (Intel Xeon).", "r²SCAN single point, 7 runs (10 atoms): from 21 s (384 k-points, light settings) to 52 s (384 k-points, spin-polarised, light settings) on 4 vCPUs (AMD EPYC), summing to 4.3 min.", "r²SCAN single point, 5 runs (10 atoms, 384 k-points, spin-polarised, light settings): 20 to 37 s each on 16 vCPUs (AMD EPYC), summing to 2.1 min.", "r²SCAN relaxation (10 atoms, 360 k-points, 5 steps): 15 s on 16 vCPUs (AMD EPYC).", "r²SCAN single point with band energies (10 atoms, 384 k-points, bands at 264 k-points): 36 s on 16 vCPUs (AMD EPYC).", "r²SCAN single point with density of states (10 atoms, 189 k-points, 1,512-point k-mesh for the density of states): 14 s on 16 vCPUs (AMD EPYC).", "r²SCAN+SOC single point with density of states (10 atoms, 189 k-points, 1,512-point k-mesh for the density of states): 47 s on 16 vCPUs (AMD EPYC).", "Together these used 82 vCPU-minutes."]}}